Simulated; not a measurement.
{"formula": "Ba7Bi4O", "space_group": "C2/m", "property": "dielectric response", "method": {"name": "r²SCAN perturbation theory for the field, and r²SCAN+rVV10 finite displacements for the vibrations, at 0 K", "program": "dft", "known_error": "In our tests against measurements, in r²SCAN, electronic permittivities of main-group and closed-shell compounds were typically 4% too high (65 crystals)."}, "notes": ["In our tests on crystals that have gaps under 1.5 eV and no Pb or Bi, the electronic permittivity was up to 40% off.", "The indices and the reflectance, at normal incidence, hold well below the gap and above the vibrations, and the polarisability is by Clausius and Mossotti's relation. A single permittivity is a mean over directions, and the single index and the reflectance follow from the mean electronic permittivity. The principal indices are listed lowest first, and the birefringence is their spread.", "Tensors have x along a and y in the plane of a and b, and a Born tensor is that of the atom at its site's listed position, with a row for each direction of the field. An element's sites are numbered in the structure's order.", "The listed frequencies are harmonic, at Γ and transverse, with each degenerate set given once, and a negative one is imaginary. Stability away from Γ wasn't calculated.", "The remaining notes are on the crystal's structure and ground state.", "Without spin–orbit coupling, the gap in r²SCAN+rVV10 of a compound of Pb, Bi or Po can be far wider than the real one, as it is in PbTe and Bi₂Te₃.", "With spin–orbit coupling a gap in r²SCAN+rVV10 is usually too narrow, so it needn't be nearer the real one than the gap without."], "caution": "Some of these results are doubtful; see the notes after them.", "structure": {"cell": {"a": 18.306, "b": 5.809, "c": 12.492, "beta": 127.83}, "sites": [["Ba", "2a", 0, 0, 0], ["Ba", "4i", 0.1411, 0, 0.5367], ["Ba", "4i", 0.2907, 0, 0.1395], ["Ba", "4i", 0.4318, 0, 0.7636], ["Bi", "4i", 0.0806, 0, 0.7864], ["Bi", "4i", 0.2215, 0, 0.3361], ["O", "2b", 0, 0.5, 0]], "relaxed_in": "r²SCAN+rVV10", "starting_structure": "a calculated one from the Alexandria database"}, "values": {"static_permittivity": null, "electronic_permittivity": 7.74, "ionic_permittivity": null, "refractive_index": 2.78, "principal_refractive_indices": [2.742, 2.771, 2.831], "birefringence": 0.09, "reflectance_below_the_gap": 0.222, "electronic_polarisability_Å3_per_formula_unit": 86.6, "static_permittivity_tensor": null, "electronic_permittivity_tensor": [[7.95, 0, -0.13], [0, 7.52, 0], [-0.13, 0, 7.74]], "born_charges_e": [{"site": "Ba1", "mean": 2.6, "tensor": [[2.3, 0, -0.05], [0, 2.2, 0], [0.02, 0, 3.29]]}, {"site": "Ba2", "mean": 2.04, "tensor": [[2.25, 0, -0.23], [0, 1.82, 0], [-0.33, 0, 2.06]]}, {"site": "Ba3", "mean": 1.73, "tensor": [[1.71, 0, -0.23], [0, 1.78, 0], [-0.17, 0, 1.7]]}, {"site": "Ba4", "mean": 2.53, "tensor": [[1.9, 0, 0.28], [0, 2.68, 0], [0.1, 0, 3.02]]}, {"site": "Bi1", "mean": -2.92, "tensor": [[-3.12, 0, -0.22], [0, -2.79, 0], [-0.08, 0, -2.84]]}, {"site": "Bi2", "mean": -3.11, "tensor": [[-3.17, 0, 0.17], [0, -3.14, 0], [0.07, 0, -3.02]]}, {"site": "O", "mean": -3.15, "tensor": [[-1.44, 0, 0.49], [0, -2.89, 0], [0.81, 0, -5.13]]}], "infrared_active_frequencies_cm-1": [-119, 37, 40, 47, 55, 58, 60, 69, 76, 90, 91, 92, 96, 96, 104, 106, 190, 402], "permittivity_that_each_adds": null, "other_optical_frequencies_cm-1": [36, 40, 49, 49, 56, 64, 71, 73, 74, 81, 96, 97, 101, 109, 125], "highest_polar_longitudinal_frequency_cm-1": 429}, "ground_state": {"method": "r²SCAN+rVV10", "program": "dft", "energy_above_hull_meV_per_atom": 110, "magnetic_order": "none"}, "notes_on_the_results": {"notes": ["The least direct gap is only 1.21 eV in r²SCAN+rVV10, whose gaps are usually too narrow, and spin–orbit coupling is left out, so the electronic permittivity and the figures that follow from it may be far off.", "The static permittivity is too unsure to count as a result. A vibration at Γ is imaginary, at 119i cm⁻¹, so in r²SCAN+rVV10 the crystal would distort, unless zero-point motion or heat holds it. The ions' response holds only at a minimum. Moving the atoms along the vibration at 119i cm⁻¹ would lower the space group to C2. From the electrons and the real vibrations alone, the static permittivity would be 11.4 along b, and from 13.3 to 15.4 in the plane of a and c, with a mean of 13.4. That leaves out a polar vibration that came out imaginary or at zero, so a real crystal's value may be far higher for a field along that vibration's dipole.", "The lowest optical vibration's kinetic energy is 80% O and 20% Ba, and the highest one's 96% O.", "By site, the lowest vibration's kinetic energy is 80% O and 20% Ba1.", "The structure's symmetry forbids piezoelectricity."]}, "run_times": {"this_property": ["r²SCAN+rVV10 finite-difference Γ-point phonons with their ground state (12 atoms, 48 k-points): 3.3 min on 16 vCPUs (AMD EPYC).", "r²SCAN DFPT permittivity and Born charges with their ground state (12 atoms, 48 k-points, further k-points of its own for the field's response): 2.3 min on 16 vCPUs (AMD EPYC).", "Together these used 90 vCPU-minutes."]}}